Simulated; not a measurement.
{"formula": "Cs3TlCo2Br8", "space_group": "P-3m1", "property": "effective masses", "method": {"name": "r²SCAN+U+rVV10 without spin–orbit coupling or phonons, as the bare bands' conductivity masses, averaged over each edge's carriers at 300 K", "program": "The DFT code and BoltzTraP2 26.3.1"}, "notes": ["A carrier's mass is the harmonic mean over directions.", "The distance to the next band is the least at one k-point, among the states within 0.1 eV of the edge.", "Spin–orbit coupling on its heavy atoms can change the masses markedly.", "The moments are held in their order, which a real crystal may have lost at 300 K. Another order, even of nearly the same energy, can halve or double a heavy mass.", "Values are capped at 50 mₑ. A heavier mass is only rough, and the interpolation's noise can make it far too light.", "These masses can depend strongly on the U, and with the same U two codes differed by a quarter in one of our tests. Real carriers in such a crystal may hop as small polarons, which are left out.", "The remaining notes are on the crystal's structure and ground state.", "In our tests on five chlorides and bromides, the gap in r²SCAN with a U was up to 1.5 eV too narrow.", "r²SCAN+U+rVV10 can choose the wrong magnetic order, or give one to a crystal that really has none."], "caution": "Some of these results are doubtful; see the notes after them.", "structure": {"cell": {"a": 7.79, "c": 10.13}, "sites": [["Cs", "1a", 0, 0, 0], ["Cs", "2d", "1/3", "2/3", 0.381], ["Tl", "1b", 0, 0, 0.5], ["Co", "2d", "1/3", "2/3", 0.8078], ["Br", "2d", "1/3", "2/3", 0.0408], ["Br", "6i", 0.1708, 0.8292, 0.7074]], "relaxed_in": "r²SCAN+U+rVV10 (U = 2.3 eV on Co)", "starting_structure": "a calculated one from the Alexandria database"}, "values": {"electron_mass_mₑ": 25, "electron_masses_by_direction_mₑ": {"in the ab plane": 20, "along c": "over 50"}, "electron_density_of_states_mass_mₑ": 14, "effective_density_of_conduction_states_at_300_K_per_cm3": 1.3e+21, "conduction_bottom_at": "M", "distance_to_the_next_conduction_band_of_its_spin_eV": 0.23, "hole_mass_mₑ": 4.2, "hole_masses_by_direction_mₑ": {"in the ab plane": 3.7, "along c": 5.7}, "hole_density_of_states_mass_mₑ": 5.2, "effective_density_of_valence_states_at_300_K_per_cm3": 2.9e+20, "valence_top_at": "K", "distance_to_the_next_valence_band_of_its_spin_eV": 0.19}, "ground_state": {"method": "r²SCAN+U+rVV10", "program": "dft", "energy_above_hull_meV_per_atom": 53, "magnetic_order": "antiferromagnetic"}, "notes_on_the_results": {"notes": ["Electrons, whose edge lies at M: 19.9 mₑ in the ab plane and 53 along c, with a harmonic mean of 25.1. Their density-of-states mass, with all bands and valleys, is 14.0 mₑ. At the edge's own wavevector, the next band of its spin lies 0.26 eV higher. Among the states within 0.1 eV of the edge, that vertical distance falls to about 0.23 eV."], "on_the_method": {"known_error": "We have no test on magnets or on bands as narrow as its electrons' and holes', whose masses depend strongly on the functional and the U, and whose real carriers often hop as small polarons."}}, "run_times": {"this_property": ["r²SCAN+U+rVV10 single point with band energies, 4 runs (14 atoms, 100 k-points, spin-polarised): from 22 s (bands at 19 k-points) to 3.5 min (bands at 320 k-points) on 16 vCPUs (Intel Xeon), summing to 7.9 min.", "BoltzTraP2, band interpolation and Boltzmann transport (14 atoms, 16 bands, 86 irreducible k-points): 3 s on 4 vCPUs (AMD EPYC).", "Together these used 2.1 vCPU-hours."]}}